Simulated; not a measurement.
{"formula": "Sr2MgNbO6", "space_group": "Fm-3m", "property": "electric field gradients and quadrupole couplings", "method": {"name": "r²SCAN", "program": "dft", "known_error": "In our tests on 74 crystals, none a known magnet or with a U, 83 quadrupole couplings lay typically 10% from the measured ones, but small ones can be far off, and in four salts with nearly degenerate d orbitals Fe's Mössbauer splittings were mostly 1.6 to 3 times too large."}, "notes": ["The gradients are for atoms at rest. Vzz is the tensor's principal value of largest size. A coupling is the size of eQVzz/h, for the isotope's tabulated quadrupole moment Q (Stone, IAEA, INDC(NDS)-0833, 2021).", "The gradients are those of the magnetic state, whose order, uneven filling of the orbitals or slight distortion can give a site a gradient or an asymmetry that the structure's symmetry forbids. Where it makes a site's atoms differ, the largest is given. An NQR line leaves out the hyperfine field of that order, which would split it.", "The remaining notes are on the crystal's structure and ground state.", "r²SCAN can give a metal moments that are too large, or that the real one lacks, and can choose the wrong order."], "caution": "The crystal's structure or ground state is in some doubt; see the notes after the results.", "structure": {"cell": {"a": 8.004}, "sites": [["Sr", "8c", 0.25, 0.25, 0.25], ["Mg", "4a", 0, 0, 0], ["Nb", "4b", 0.5, 0.5, 0.5], ["O", "24e", 0.2537, 0, 0]], "relaxed_in": "r²SCAN", "starting_structure": "a calculated one from the Open Quantum Materials Database"}, "values": {"sites": {"Sr": {"Vzz_1e21_V_per_m2": 0.0}, "Mg": {"Vzz_1e21_V_per_m2": 0.0}, "Nb": {"Vzz_1e21_V_per_m2": 0.0}, "O": {"Vzz_1e21_V_per_m2": -3.63, "asymmetry": 0.0, "Vzz_axis": "along ⟨100⟩ (along its bonds to Mg and Nb)", "isotope": "17O", "quadrupole_coupling_size_MHz": 2.25, "highest_NQR_line_MHz": 0.675}}}, "ground_state": {"method": "r²SCAN", "program": "dft", "energy_above_hull_meV_per_atom": 91, "magnetic_order": "ferromagnetic"}, "notes_on_the_results": {"notes": ["Among the atoms of O, Vzz lies along 3 different directions.", "By Löwdin's projections, O's p orbital along the axis of Vzz holds 1.72 electrons, and the two across it 1.63 each on average. These counts move charge from anions to cations, so they compare only between sites with like neighbours, and to about 0.03 electron. In our tests an imbalance of under 0.2 electron followed the gradient poorly.", "The remaining notes are on the crystal's structure and ground state.", "The crystal's carriers and moments are those of holes in its anions' p bands. A functional without exact exchange spreads such holes too far, and so can a hybrid on the same symmetric structure. A real crystal would probably trap them, on single anions or in bonds between two, and not be a magnetic metal."]}, "run_times": {"this_property": ["r²SCAN single point with electric field gradients (10 atoms, 15×15×15 k-mesh, spin-polarised): 16 s on 16 vCPUs (AMD EPYC).", "r²SCAN single point with electric field gradients (10 atoms, 11×11×11 k-mesh, spin-polarised): 59 s on 4 vCPUs (Intel Xeon).", "r²SCAN single point (10 atoms, 9×9×9 k-mesh, spin-polarised): 40 s on 4 vCPUs (Intel Xeon).", "Together these used 11 vCPU-minutes."]}}